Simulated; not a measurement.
{"formula": "Zr2Pd2SnGe", "space_group": "Pm", "property": "relaxed structure and formation energy", "method": {"name": "r²SCAN", "program": "dft", "known_error": "On alloys and other crystals with few anions or none in our tests, it missed measured formation enthalpies by 0.05 eV per atom and volumes by 1.5% on average. Its competing phases and elements may have used any of our builds. Put on one zero, their energies agreed within 0.13 meV per atom in nine of ten, but about one magnetic run in fifty ended in another state."}, "notes": ["A learned potential took the relaxation's first steps, and DFT finished it. No distortion of lower symmetry was looked for, except any that an order of spins or orbitals brings, so the crystal may be unstable against one.", "The values with spin–orbit coupling rest on a further run, with no atom moved. All the others leave it out.", "The hull is built from a list of measured and predicted phases of these elements, in the same method. Most of those were relaxed by a learned potential and then loosely by DFT, which in a few left the potential's cell as it was.", "In our tests the cohesive energies of 22 transition metals missed by 0.4 eV per atom on average, and a compound carries its elements' errors in proportion.", "A label such as Zr1 counts that element's sites, in the structure's order.", "Our list of phases has no other structure of this formula, so none was compared.", "In an intermetallic compound, boride, carbide or silicide of a transition metal, the gap in r²SCAN can be too wide as well as too narrow."], "caution": "Some of these results are doubtful; see the notes after them.", "values": {"formation_energy_eV_per_atom": -0.843, "energy_above_hull_meV_per_atom": 64, "cohesive_energy_eV_per_atom": 5.3, "band_gap_eV": 0.63, "gap_is_direct": true, "least_direct_gap_eV": 0.63, "density_g_per_cm3": 7.98, "volume_Å3_per_atom": 20.33, "magnetic_order": "none", "formation_energy_with_spin_orbit_eV_per_atom": -0.843, "band_gap_with_spin_orbit_eV": 0.59, "least_direct_gap_with_spin_orbit_eV": 0.59, "dimensions_of_bonding": 3, "is_polar": true, "nearest_neighbours_Å": {"Zr–Pd": 2.63, "Pd–Ge": 2.65, "Pd–Sn": 2.71}, "neighbours": {"Zr1": "4 Pd (1 at 2.63, 1 at 2.64 and 2 at 2.68 Å), 5 Ge (1 at 3.07, 2 at 3.11 and 2 at 3.12 Å) and 1 Sn at 3.16 Å", "Zr2 and Zr8": "4 Pd at 2.68 to 2.76 Å, 2 Ge at 3.09 to 3.15 Å and 4 Sn at 3.11 to 3.17 Å", "Zr3 and Zr5": "4 Pd at 2.67 to 2.83 Å, 3 Ge at 3.06 to 3.09 Å and 3 Sn at 3.16 to 3.20 Å", "Zr4 and Zr6": "4 Pd at 2.63 to 2.77 Å, 2 Sn at 3.11 to 3.14 Å and 4 Ge at 3.10 to 3.13 Å", "Zr7": "4 Pd (2 at 2.72 and 2 at 2.75 Å), 1 Ge at 3.07 Å and 5 Sn (4 at 3.13 and 1 at 3.20 Å)", "Pd1, Pd4 and Pd6": "4 Zr at 2.63 to 2.71 Å, 3 Ge at 2.66 to 2.70 Å and 1 Sn at 2.75 to 2.76 Å", "Pd2": "4 Sn (3 at 2.71 and 1 at 2.72 Å) and 4 Zr (2 at 2.75, 1 at 2.76 and 1 at 2.79 Å)", "Pd3, Pd7 and Pd8": "4 Zr at 2.67 to 2.77 Å, 2 Ge at 2.65 to 2.69 Å and 2 Sn at 2.74 to 2.75 Å", "Pd5": "1 Ge at 2.67 Å, 4 Zr (3 at 2.70 and 1 at 2.83 Å) and 3 Sn (2 at 2.72 and 1 at 2.73 Å)", "Sn1, Sn2, Sn3 and Sn4": "4 Pd at 2.71 to 2.76 Å and 6 Zr at 3.11 to 3.20 Å", "Ge1, Ge2, Ge3 and Ge4": "4 Pd at 2.65 to 2.70 Å and 6 Zr at 3.06 to 3.15 Å"}, "lowest_mixture_of_other_formulas": [{"formula": "ZrPdGe", "space_group": "Pnma", "share_of_atoms": 0.5, "formation_energy_eV_per_atom": -0.95, "structure_is_from": "the Materials Project"}, {"formula": "ZrPdSn", "space_group": "F-43m", "share_of_atoms": 0.5, "formation_energy_eV_per_atom": -0.863, "structure_is_from": "the Materials Project"}], "energy_above_that_mixture_meV_per_atom": 64}, "structure": {"cell": {"a": 10.823, "b": 4.418, "c": 10.827, "beta": 109.5}, "sites": [["Zr", "1a", 0, 0, 0], ["Zr", "1a", 0.2431, 0, 0.7516], ["Zr", "1a", 0.493, 0, 0.4883], ["Zr", "1a", 0.7481, 0, 0.247], ["Zr", "1b", 0.1201, 0.5, 0.3653], ["Zr", "1b", 0.3687, 0.5, 0.1227], ["Zr", "1b", 0.6269, 0.5, 0.8771], ["Zr", "1b", 0.8685, 0.5, 0.6212], ["Pd", "1a", 0.2431, 0, 0.9991], ["Pd", "1a", 0.4964, 0, 0.7467], ["Pd", "1a", 0.7402, 0, 0.4911], ["Pd", "1a", 0.9966, 0, 0.2426], ["Pd", "1b", 0.1197, 0.5, 0.6264], ["Pd", "1b", 0.3689, 0.5, 0.3655], ["Pd", "1b", 0.6263, 0.5, 0.1281], ["Pd", "1b", 0.8782, 0.5, 0.8777], ["Sn", "1a", 0.4967, 0, 0.9983], ["Sn", "1a", 0.7467, 0, 0.7469], ["Sn", "1a", 0.996, 0, 0.4962], ["Sn", "1b", 0.3704, 0.5, 0.6211], ["Ge", "1a", 0.2452, 0, 0.2455], ["Ge", "1b", 0.1212, 0.5, 0.8733], ["Ge", "1b", 0.6201, 0.5, 0.3704], ["Ge", "1b", 0.8725, 0.5, 0.1223]], "relaxed_in": "r²SCAN", "before_relaxation": {"source": "a calculated one from the Open Quantum Materials Database", "space_group": "Pm", "cell": {"a": 10.893, "b": 4.445, "c": 10.897, "beta": 109.48}, "sites": [["Zr", "1a", 0, 0, 0], ["Zr", "1a", 0.2439, 0, 0.7516], ["Zr", "1a", 0.4947, 0, 0.4892], ["Zr", "1a", 0.7486, 0, 0.2471], ["Zr", "1b", 0.1213, 0.5, 0.3655], ["Zr", "1b", 0.3689, 0.5, 0.1228], ["Zr", "1b", 0.627, 0.5, 0.8771], ["Zr", "1b", 0.87, 0.5, 0.622], ["Pd", "1a", 0.2431, 0, 0.9991], ["Pd", "1a", 0.497, 0, 0.7468], ["Pd", "1a", 0.7419, 0, 0.4917], ["Pd", "1a", 0.9971, 0, 0.2426], ["Pd", "1b", 0.1209, 0.5, 0.6263], ["Pd", "1b", 0.3708, 0.5, 0.3663], ["Pd", "1b", 0.6263, 0.5, 0.1282], ["Pd", "1b", 0.8786, 0.5, 0.878], ["Sn", "1a", 0.4966, 0, 0.9984], ["Sn", "1a", 0.7475, 0, 0.7471], ["Sn", "1a", 0.9971, 0, 0.4961], ["Sn", "1b", 0.3713, 0.5, 0.6212], ["Ge", "1a", 0.2464, 0, 0.2463], ["Ge", "1b", 0.1216, 0.5, 0.8731], ["Ge", "1b", 0.6217, 0.5, 0.3712], ["Ge", "1b", 0.8725, 0.5, 0.1224]]}}, "notes_on_the_results": {"notes": ["With a gap as narrow as this crystal's, r²SCAN can put the wrong valley lowest, as it does in Ge.", "The formation energy is relative to ω-Zr (lower in r²SCAN than its usual form), fcc Pd (ferromagnetic in r²SCAN, unlike the real metal; the moments lower that metal by about 10 meV per Pd atom), grey Sn and diamond Ge.", "No moments survive from a start with parallel spins.", "The band gap is direct, at Γ."]}, "run_times": {"relaxation_and_ground_state": ["The learned potential PET-MAD, first guess at the structure, which DFT may not use (24 atoms): 14 s on 4 vCPUs (AMD EPYC).", "r²SCAN single point, 3 runs (24 atoms): from 18 s (84 k-points) to 41 s (24 k-points, spin-polarised) on 16 vCPUs, summing to 79 s.", "r²SCAN single point (24 atoms, 24 k-points): 35 s on 4 vCPUs (Intel Xeon).", "r²SCAN relaxation (24 atoms, 40 k-points, 4 steps): 27 s on 16 vCPUs (Intel Xeon).", "r²SCAN single point with band energies, 2 runs (24 atoms, 48 k-points): 11 s (bands at 10 k-points) and 77 s (bands at 96 k-points) on 16 vCPUs.", "r²SCAN+SOC single point with band energies (24 atoms, 24 k-points, bands at 13 k-points): 76 s on 16 vCPUs (Intel Xeon).", "Together these used 75 vCPU-minutes."]}}